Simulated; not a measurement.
{"formula": "HoMoB4", "space_group": "Pbam", "property": "effective masses", "method": {"name": "r²SCAN without spin–orbit coupling or phonons, as the bare bands' conductivity masses, averaged over each edge's carriers at 300 K", "program": "Our DFT code and BoltzTraP2 26.3.1", "known_error": "We have no test with 4f electrons in the core, and in our tests against HSE06 with spin–orbit coupling, r²SCAN's mean masses were 8% off for the electrons of 12 semiconductors and 13% off for the holes of nine, which were mostly too light."}, "notes": ["A carrier's mass is the harmonic mean over directions.", "The distance to the next band is the least at one k-point, among the states within 0.1 eV of the edge.", "Real 4f levels, which are left out, can lie within the gap, and then take the place of a band edge.", "Coordinates of k are in the reciprocal axes of the conventional cell.", "The remaining notes are on the crystal's structure and ground state.", "Ho is calculated as trivalent, with its 4f electrons held in the core, so their moment and levels are left out. Its PAW file is pslibrary's, regenerated with an added f projector that was set by agreement with VASP.", "In an intermetallic compound, boride, carbide or silicide of a transition metal, the gap in r²SCAN can be too wide as well as too narrow."], "values": {"electron_mass_mₑ": 0.54, "electron_masses_by_direction_mₑ": {"along a": 0.44, "along c": 0.46, "along b": 0.9}, "electron_density_of_states_mass_mₑ": 1.7, "effective_density_of_conduction_states_at_300_K_per_cm3": 5.5e+19, "conduction_bottom_at": "near k = (0.38, 0, 0.1)", "distance_to_the_next_conduction_band_eV": 0.03, "hole_mass_mₑ": 0.46, "hole_masses_by_direction_mₑ": {"along c": 0.22, "along a": 0.68, "along b": 2.3}, "hole_density_of_states_mass_mₑ": 1.4, "effective_density_of_valence_states_at_300_K_per_cm3": 4.3e+19, "valence_top_at": "near k = (0.27, 0, 0)", "distance_to_the_next_valence_band_eV": 0.0}, "structure": {"cell": {"a": 6.003, "b": 11.597, "c": 3.609}, "sites": [["Ho", "4g", 0.1274, 0.1494, 0], ["Mo", "4g", 0.129, 0.4168, 0], ["B", "4h", 0.0238, 0.6937, 0.5], ["B", "4h", 0.1142, 0.5476, 0.5], ["B", "4h", 0.1333, 0.9682, 0.5], ["B", "4h", 0.2132, 0.8139, 0.5]], "relaxed_in": "r²SCAN", "starting_structure": "a calculated one from the Materials Project"}, "ground_state": {"method": "r²SCAN", "program": "our DFT code", "energy_above_hull_meV_per_atom": 0, "magnetic_order_without_4f_moments": "none"}, "run_times": {"this_property": ["Our DFT code, r²SCAN single point with band energies, 6 runs (24 atoms, 135 k-points): from 10 s (bands at 50 k-points) to 21 s (bands at 320 k-points) on 16 vCPUs (AMD EPYC), summing to 1.7 min.", "Our DFT code, r²SCAN single point with band energies (24 atoms, 135 k-points, bands at 2 k-points): 17 s on 4 vCPUs (AMD EPYC).", "BoltzTraP2, band interpolation and Boltzmann transport (24 atoms, 7 bands, 785 irreducible k-points): 24 s on 4 vCPUs (Intel Xeon).", "Together these used 29 vCPU-minutes."]}}